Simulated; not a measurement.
{"formula": "PtSe2", "space_group": "P-3m1", "property": "the optical frequencies, with the atoms that move in each", "method": {"name": "lattice dynamics at Γ, starting from the crystal as relaxed in vdW-DF-cx", "program": "VASP 6.6.1", "run_in": "vdW-DF-cx", "as_run": ["VASP calculated the vibrations at Γ from displacements in vdW-DF-cx, for the relaxed crystal."], "in_general": "The harmonic frequencies at the zone centre of the primitive cell are calculated in the ground state's own method and magnetic order, for a metal or an insulator. They leave out the longitudinal shift, anharmonicity and the rest of the zone, so they can't show that a crystal is stable. Against 15 or more crystals' measurements, r²SCAN's and HSE06's highest frequency was typically 2 or 3% off, more if soft. Our DFT code gives the force constants, or VASP the forces on displaced atoms, from which our own scripts take them. The scripts impose the crystal's symmetry and the acoustic sum rule, and find the modes."}, "notes": ["VASP calculated the vibrations at Γ from displacements in vdW-DF-cx, for the relaxed crystal."], "values": {"lowest_optical_vibration_at_Γ_in_cm⁻¹": 160, "highest_vibration_at_Γ_without_the_longitudinal_shift_in_cm⁻¹": 215}, "structure": {"cell": {"a": 3.772, "c": 4.87}, "sites": [["Pt", "1a", 0, 0, 0], ["Se", "2d", "1/3", "2/3", 0.2635]], "relaxed_in": "vdW-DF-cx", "starting_structure": "a measured one from the Crystallography Open Database"}, "notes_on_the_results": {"notes": ["Optical vibrations at Γ in cm⁻¹, each with the element that has the largest share of its kinetic energy: 160 (×2, 100% Se), 202 (100% Se), 211 (×2, 55% Se), 215 (55% Se).", "Each element's frequency in cm⁻¹, if one of its atoms moved in every primitive cell, all in step, with the other atoms held, as a root mean square over sites and directions: Pt 142 and Se 167. That leaves out the forces between an atom and its own copies, the nearest 3.8 Å away, so an atom that moved alone could be far faster. The root mean square of all the frequencies at Γ, with the three acoustic ones as zero, is 159 cm⁻¹."]}, "run_times": {"this_calculation": ["VASP, vdW-DF-cx forces in one displaced cell for Γ phonons, 3 runs (3 atoms, 3,888 k-points): 2.0 to 2.8 min each on 16 vCPUs (AMD EPYC), summing to 6.8 min."]}}